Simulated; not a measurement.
{"formula": "Li7Sn2", "space_group": "Cmmm", "property": "Seebeck coefficient against doping and temperature", "of": {"carriers": "holes"}, "method": {"name": "Boltzmann equation at a constant relaxation time, on r²SCAN's bands with spin–orbit coupling", "program": "The DFT code and BoltzTraP2 26.3.1", "known_error": "In our tests on six undoped semimetals at 300 K, it had the wrong sign in four, and missed the measured coefficients by 9 to 177 μV/K. In later tests with the DFT code on ScAs and WSi₂, whose bands overlap by over 1 eV, it had the right signs, and missed their small coefficients by up to 7 μV/K. Our only test on a doped crystal whose bands overlap by over 0.1 eV in r²SCAN was Cu₃SbSe₄, which is really a semiconductor, and there it missed measured coefficients by up to 340 μV/K."}, "notes": ["Each mass is that of one parabolic band with as many holes and the same conductivity or Seebeck coefficient. Those are of the holes alone, and count the undoped crystal's own among them.", "The values without an axis are for grains of all orientations side by side.", "While one sign of carrier conducts, the coefficient depends on how the relaxation time changes with energy, and not on its length. The second set of values has scattering in proportion to the density of states, which in doped crystals missed measurements by more, nearly always falling short, and sometimes had the wrong sign. Among undoped semimetals it had the measured sign in CoSi, NbP, NbAs, TaAs and ScAs, but on r²SCAN's bands not in Fe₂VAl.", "Doping only moves the Fermi level in the static crystal's bands, which is crude at 10²¹ per cm³. Phonon drag and polarons are left out, and whether the crystal can be so doped or so heated isn't calculated."], "caution": "Some of these results are doubtful; see the notes after them.", "values": {"net_doping_per_cm3": [1e+18, 1e+19, 1e+20, 1e+21], "seebeck_coefficient_microvolt_per_K": {"300 K": [-7, -7, -6, -1], "600 K": [-10, -10, -9, -1], "900 K": [-9, -9, -8, 1]}, "seebeck_coefficient_with_scattering_by_density_of_states_microvolt_per_K": {"300 K": [-3, -3, -3, -6], "600 K": [-12, -12, -11, -5], "900 K": [-16, -16, -16, -9]}, "seebeck_coefficient_by_axis_microvolt_per_K": {"a": {"300 K": [-21, -21, -21, -14], "600 K": [-34, -34, -34, -24], "900 K": [-37, -37, -37, -27]}, "b": {"300 K": [-13, -13, -11, 21], "600 K": [-13, -13, -9, 32], "900 K": [-6, -5, -2, 38]}, "c": {"300 K": [0, 0, 0, 0], "600 K": [1, 1, 1, 2], "900 K": [3, 3, 3, 4]}}, "conductivity_over_relaxation_time_1e18_per_ohm_m_s": {"300 K": [120, 120, 120, 120], "600 K": [130, 130, 120, 120], "900 K": [130, 130, 130, 120]}, "conductivity_over_relaxation_time_by_axis_1e18_per_ohm_m_s": {"a": {"300 K": [99, 99, 96, 73], "600 K": [100, 100, 98, 77], "900 K": [100, 100, 100, 83]}, "b": {"300 K": [30, 30, 30, 31], "600 K": [33, 33, 32, 35], "900 K": [36, 36, 36, 39]}, "c": {"300 K": [240, 240, 240, 240], "600 K": [240, 240, 240, 240], "900 K": [240, 240, 240, 250]}}, "undoped_seebeck_coefficient_microvolt_per_K": {"300 K": -7, "600 K": -10, "900 K": -9}, "undoped_seebeck_coefficient_with_scattering_by_density_of_states_microvolt_per_K": {"300 K": -3, "600 K": -12, "900 K": -16}, "undoped_seebeck_coefficient_by_axis_microvolt_per_K": {"a": {"300 K": -21, "600 K": -34, "900 K": -37}, "b": {"300 K": -13, "600 K": -13, "900 K": -6}, "c": {"300 K": 0, "600 K": 1, "900 K": 3}}, "undoped_conductivity_over_relaxation_time_1e18_per_ohm_m_s": {"300 K": 120, "600 K": 130, "900 K": 130}, "undoped_conductivity_over_relaxation_time_by_axis_1e18_per_ohm_m_s": {"a": {"300 K": 99, "600 K": 100, "900 K": 100}, "b": {"300 K": 30, "600 K": 33, "900 K": 36}, "c": {"300 K": 240, "600 K": 240, "900 K": 240}}, "undoped_carriers_of_each_sign_per_cm3": {"300 K": 1.4e+21, "600 K": 1.4e+21, "900 K": 1.5e+21}, "fermi_level_below_the_valence_band_top_eV": {"300 K": [0.93, 0.93, 0.94, 1.05], "600 K": [0.93, 0.93, 0.94, 1.05], "900 K": [0.93, 0.93, 0.94, 1.05]}, "conductivity_mass_in_electron_masses": {"300 K": [0.55, 0.55, 0.55, 0.63], "600 K": [0.55, 0.55, 0.56, 0.63], "900 K": [0.56, 0.56, 0.56, 0.64]}, "seebeck_mass_in_electron_masses": {"300 K": [0.2, 0.21, 0.22, 0.35], "600 K": [0.22, 0.22, 0.24, 0.44], "900 K": [0.28, 0.29, 0.3, 0.48]}, "highest_power_factor_over_relaxation_time_1e10_W_per_m_K2_s": {"900 K": 0.0038}, "doping_at_that_power_factor_per_cm3": {"900 K": 1e+21}, "seebeck_coefficient_at_that_power_factor_microvolt_per_K": {"900 K": 1}, "overlap_of_these_bands_eV": 1.55}, "structure": {"cell": {"a": 9.786, "b": 13.825, "c": 4.713}, "sites": [["Li", "2a", 0, 0, 0], ["Li", "2c", 0.5, 0, 0.5], ["Li", "4g", 0.3443, 0, 0], ["Li", "4j", 0, 0.1737, 0.5], ["Li", "8p", 0.186, 0.1582, 0], ["Li", "8q", 0.1576, 0.3399, 0.5], ["Sn", "4h", 0.1617, 0, 0.5], ["Sn", "4i", 0, 0.3186, 0]], "relaxed_in": "r²SCAN", "starting_structure": "a measured one from the Crystallography Open Database"}, "ground_state": {"method": "r²SCAN", "program": "dft", "energy_above_hull_meV_per_atom": 3, "magnetic_order": "none"}, "notes_on_the_results": {"notes": ["The undoped crystal's own electrons and holes change the coefficient by 10 μV/K or more up to 10²⁰ per cm³ at 300 K, up to 10²¹ at 600 K and up to 10²¹ at 900 K, and the second set's often at heavier doping and lower temperature too. Those values, of which some even have their sign reversed, hang on the overlap, and on giving electrons and holes the same relaxation time. r²SCAN can close a real gap. HSE06 gives these bands no gap.", "The bands have an overlap of 1.55 eV, against an overlap of 1.46 eV without spin–orbit coupling. A narrow gap or an overlap can change much with the method, and these results with it.", "Within 0.3 eV of their top, the valence bands have maxima at a point near k = (0.5, 0, 0) (2 valleys). Here k is in the reciprocal axes of the conventional cell. Valleys with a barrier of under 15 meV between them count as one.", "BoltzTraP2 interpolated the bands from 671 k-points that symmetry leaves distinct, and misses further points in and around the overlap by about 5 meV.", "If the real crystal has a gap, even HSE06 may leave it too narrow or closed, since the structure was relaxed without one, which can move the bonds that set it.", "The undoped values hang on the overlap, and the coefficient above all on the assumption that electrons and holes have the same relaxation time.", "The highest power factor is sought among the dopings of 10¹⁷ to 10²¹ per cm³ that give the coefficient the carriers' own sign, and leave the Fermi level within 0.5 eV of the overlap. At 900 K it is still rising at one of those limits. At 300 and 600 K there is no such doping. At 900 K its coefficient is under 100 μV/K in size, so the carriers' own conduction of heat would leave a poor thermoelectric."]}, "run_times": {"this_property": ["r²SCAN+SOC single point with band energies, 4 runs (18 atoms, 168 k-points): from 27 s (bands at 27 k-points) to 83 s (bands at 250 k-points) on 16 vCPUs, summing to 3.6 min.", "BoltzTraP2, band interpolation and Boltzmann transport (18 atoms, 13 bands, 671 irreducible k-points): 17 s on 4 vCPUs (AMD EPYC).", "BoltzTraP2, band interpolation and search for valleys (18 atoms, 13 bands, 671 irreducible k-points): 12 s on 4 vCPUs (AMD EPYC).", "Together these used 59 vCPU-minutes."]}}